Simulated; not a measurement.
{"formula": "LiGaW2O8", "space_group": "P2/c", "property": "elastic stiffness", "method": {"name": "r²SCAN, from the stresses under strains of about 1% with the atoms relaxed, at 0 K", "program": "dft", "known_error": "In our tests of r²SCAN on semiconductors and insulators without moments, the bulk modulus was typically 6% from the measured one (167 crystals), and the shear modulus 4%, mostly too high (57)."}, "notes": ["The constants are the independent ones, in Voigt's notation, with x along a and y in the plane of a and b.", "The first three moduli are a polycrystal's, as Hill's means of Reuss's and Voigt's bounds, and they give the sound speeds and the Debye temperature. The hydrostatic bulk modulus is a single crystal's, in the limit of zero pressure. The minimum conductivity is Cahill's estimate of what vibrations alone would carry in the same solid fully disordered, at high temperature, and isn't the crystal's.", "An elastically stable crystal can still have unstable vibrations.", "The values leave out spin–orbit coupling.", "The remaining notes are on the crystal's structure and ground state.", "A real form can lie above another if it is made at high pressure or temperature. DFT can also misrank two forms, as r²SCAN puts rutile above anatase, and hcp Co above bcc.", "In a wide-gap oxide of Ti, V, Nb, Ta, Mo or W, the gap in r²SCAN is typically 0 to 15% below the measured edge of absorption, by our tests."], "caution": "The crystal's structure or ground state is in some doubt; see the notes after the results.", "values": {"bulk_modulus_GPa": 111, "shear_modulus_GPa": 58.0, "young_modulus_GPa": 148, "poisson_ratio": 0.28, "elastically_stable": true, "elastic_constants_GPa": {"C11": 164, "C12": 61.5, "C13": 62.1, "C22": 196, "C23": 80.3, "C33": 262, "C44": 82.2, "C55": 56.5, "C66": 31.1, "C15": 9.9, "C25": 10.3, "C35": 12.1, "C46": -0.1}, "density_g_per_cm3": 7.39, "hydrostatic_bulk_modulus_GPa": 107, "bulk_modulus_bounds_GPa": [107, 114], "shear_modulus_bounds_GPa": [54.2, 61.8], "universal_anisotropy_index": 0.77, "bulk_over_shear_modulus": 1.91, "young_moduli_along_x_y_z_GPa": [138, 159, 219], "linear_compressibilities_along_x_y_z_per_TPa": [4.34, 3.04, 1.94], "longitudinal_sound_speed_km_per_s": 5.05, "transverse_sound_speed_km_per_s": 2.8, "mean_sound_speed_km_per_s": 3.12, "debye_temperature_K": 421, "minimum_lattice_thermal_conductivity_W_per_m_K": 1.2}, "structure": {"cell": {"a": 9.3, "b": 5.665, "c": 4.884, "beta": 90.41}, "sites": [["Li", "2e", 0, 0.16, 0.25], ["Ga", "2f", 0.5, 0.1681, 0.25], ["W", "4g", 0.2498, 0.316, 0.7429], ["O", "4g", 0.1278, 0.1203, 0.6007], ["O", "4g", 0.1524, 0.4005, 0.0589], ["O", "4g", 0.3698, 0.3799, 0.426], ["O", "4g", 0.3861, 0.1186, 0.9105]], "relaxed_in": "r²SCAN", "starting_structure": "a calculated one from the Materials Project"}, "ground_state": {"method": "r²SCAN", "program": "dft", "energy_above_hull_meV_per_atom": 7, "magnetic_order": "none"}, "notes_on_the_results": {"notes": ["The remaining notes are on the crystal's structure and ground state.", "The crystal lies 7 meV per atom above another structure of this formula, one built by analogy with a form of LiInW₂O₈, in space group C2/c."]}, "run_times": {"this_property": ["r²SCAN relaxation in a fixed cell for the elastic constants, 9 runs (24 atoms, 72 k-points): from 17 s (2 steps) to 65 s (7 steps) on 16 vCPUs (Intel Xeon), summing to 6.3 min."]}}